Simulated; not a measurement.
{"material": "amorphous MgO on Si", "family": "amorphous oxides melted in DFT on cubic channels", "design": {"channel": "Si", "host": "Mg", "guest": null, "share": 0.1, "nitrogen": 0}, "what": "band alignment of amorphous MgO and Si(001), as the mean of 4 stacks", "method": "A stack is periodic, with two abrupt interfaces on Si(001), and has no native oxide, interlayer, hydrogen or fixed charge. The insulator has just enough extra anions to take the electrons of the faces' cut bonds. The insulator was first melted and quenched between the faces by the learned potential PET-MAD. It was melted again by Langevin dynamics in r²SCAN (420 eV, Γ point, steps of 3 fs, every mass set to 25 u), for 3.6 ps at 4500 K, and cooled over 8.1 ps. The channel was held as the potential had left it, and its outer three planes were freed below 1100 K. Then r²SCAN relaxed it for up to about eight steps at one k-point, with the channel's inner planes held, and lined up the two sides by the potentials at their atoms. The insulator's edges are medians over 6 cells of the glass alone, which PET-MAD quenched and r²SCAN relaxed. They are from PBE0 with 1/ε∞ of exact exchange, in one snapshot of PET-MAD's zero-point and 300 K vibrations. The channel's edges are HSE06's at r²SCAN's lattice, with the valence edge raised as spin–orbit coupling raises r²SCAN's. The code is our DFT code, but for the channel's lattice and spin–orbit shift and the glass's ε∞, which are VASP's. The optical permittivity is from r²SCAN in VASP.", "check_against_measurements": {"summary": "This method failed its check, on eight pairs whose measured values were already known, all by internal photoemission in one group. The insulator's conduction edge over the channel's valence edge was 0.46 eV off about its mean miss (root mean square), where 0.35 was asked. The same stacks gave about 0.6 without the DFT melt, and one value for every pair would give 0.22. The edge lay 0.4 eV too low on silicon, on average, with ZrO₂'s 0.9 eV too low, and 0.4 eV too high on Ge and GaAs. Barriers for holes weren't scored. The channel's gap, which the barrier for electrons subtracts, is unchecked, as are the density, the permittivity and the bonds.", "properties": {}}, "caveats": ["The channel's faces keep much of the shape that the potential gave them. In trials, about three quarters of silicon's bonds to the insulator outlasted the DFT melt, and a third of Ge's and GaAs's. A silica-rich glass may melt only in part, as half or more of a silica layer's bonds outlasted it too.", "A stack has a gap if r²SCAN gives it over 0.3 eV at its one k-point. The others are averaged in, and the mean is unsound if they are the majority.", "By our own rule, a cell is partly crystallised if its cations' strongest Bragg peak is over half a perfect crystal's. Glassy ones have 0.15 to 0.4 of it, and some lie between.", "The hybrid's gaps of these glasses can miss those of real films by about 2 eV either way. Silica's is 9.9 eV against a measured 8.9 (Afanas'ev and Stesmans, 2000)."], "against_photoemission": "In this design's mean, the insulator's conduction edge over the channel's valence edge is 1.45 eV below one group's measured value, and the barrier for holes is 1.01 eV above what follows from that group's gap of the insulator. Without the DFT melt, the insulator's conduction edge over the channel's valence edge is 0.82 eV below one group's measured value, and the barrier for holes is 0.38 eV above what follows from that group's gap of the insulator.", "percent_of_stacks_with_a_gap": 25.0, "channel_gap_ev": 1.117, "values": {"electron_barrier_ev": null, "hole_barrier_ev": null, "insulator_gap_ev": 5.66, "density_g_cm3": 2.906, "optical_permittivity": 2.899}, "standard_errors_of_sampling": {"electron_barrier_ev": 0.172, "hole_barrier_ev": 0.167, "insulator_gap_ev": 0.04, "density_g_cm3": 0.02, "optical_permittivity": 0.012}, "standard_deviation_between_stacks_ev": 0.325, "with_the_glass_edges_from": {"r2scan": {"electron_barrier_ev": null, "hole_barrier_ev": null}, "hse06": {"electron_barrier_ev": null, "hole_barrier_ev": null}, "dielectric_dependent_pbe0_at_rest": {"electron_barrier_ev": null, "hole_barrier_ev": null}}, "partly_crystallised_but_counted_with_the_rest": {"stacks": "0 of 4", "cells_of_the_glass": "0 of 6"}, "without_the_dft_melt": {"electron_barrier_ev": 1.438, "hole_barrier_ev": 3.105}, "definitions": "The barrier for holes is the channel's valence edge less the insulator's, and that for electrons is the insulator's conduction edge less the channel's. By our own rule, the glass's valence edge passes over one filled level for every 20 anions, which in oxides usually puts it 0.2 to 0.7 eV under the highest, and with nitrogen can put it further. Its conduction edge passes over up to as many empty levels that are spread over fewer than ten atoms.", "notes_on_the_results": {"why_null": "Most of this design's stacks have no gap, so charge can cross their interfaces and pin the line-up. The mean barriers are left null, as are those of each stack with no gap."}, "run_times": ["r²SCAN and HSE06 on the channel's crystal in our DFT code (8 atoms): 26 s on 16 vCPUs (Intel Xeon).", "melt, quench and vibrations of the glass with PET-MAD, 6 runs (132 atoms): 2,167 to 2,276 s each on 4 vCPUs (AMD EPYC).", "r²SCAN relaxation of the glass in our DFT code, 6 runs (132 atoms): 111 to 925 s each on 16 vCPUs (AMD EPYC, Intel Xeon).", "levels of the glass in our DFT code, once with HSE06 and twice with dielectric-dependent PBE0, 6 runs (132 atoms): 323 to 548 s each on 16 vCPUs (AMD EPYC).", "melt and quench of the insulator on the channel with PET-MAD, 4 runs (250 atoms): 1,084 to 1,535 s each on 16 vCPUs (AMD EPYC).", "r²SCAN dynamics of the stack in our DFT code, 156 runs (250 atoms): 486 to 2,977 s each on 16 vCPUs (AMD EPYC, Intel Xeon).", "r²SCAN relaxation of the stack in our DFT code, 8 runs (250 atoms): 87 to 351 s each on 16 vCPUs (AMD EPYC, Intel Xeon)."]}